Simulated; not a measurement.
{"material": "amorphous Tm₀.₇La₀.₃O₁.₅ on GaN", "family": "amorphous insulators on GaN and silicon carbide", "design": {"channel": "GaN", "host": "Tm", "guest": "La", "share": 0.3, "nitrogen": 0}, "what": "one cell of amorphous Tm₀.₇La₀.₃O₁.₅", "formula": "La12Tm28O60", "method": "Quenched from the melt with the learned potential PET-MAD, which also gave the vibrations, and relaxed with its cell in r²SCAN (our DFT code). The gap with vibrations is from one snapshot, so its difference from the gap at rest is noisy. A gap is at Γ. It passes over one filled level for every 20 anions, and up to as many empty ones that are spread over fewer than ten atoms. The optical permittivity is from r²SCAN in VASP.", "check_against_measurements": {"summary": "Barriers for holes were compared with 18 photoemission values from three groups, mostly of simple oxides on GaN. A change of insulator within one group's values was 0.63 eV off, against 1.03 eV for predicting no change, but among the metal oxides alone it was hardly better than predicting no change. Barriers for electrons failed the same check (1.6 eV off, no better than no change), and oxynitrides, the interface's own dipole and the other properties are unchecked.", "properties": {"barrier for holes": {"bar": "missed, with an error in a change of 0.63 eV, where 0.5 was allowed and predicting no change gives 1.03", "least_change_taken_as_resolved": "0.65 eV"}}, "failed": {"barrier for electrons": "an error in a change of 1.63 eV, against a bar of 0.50 and 1.60 for predicting no change"}}, "known_limit": "Against 12 measured cases on GaN and SiC, ten of this method's conduction edges were within about 0.8 eV, as often high as low. MgO's was about 3 eV too low, and that of an oxide of Al and Ti 1.5 eV too high. So a change in the barrier for electrons between insulators was no better than predicting none. Where our DFT code holds a lanthanide's 4f shell in the core, it uses pslibrary's PAW files with an added f projector. That projector was set by agreement with VASP, so a repeat in VASP isn't wholly independent.", "caveats": ["The learned potential treated Tm as Lu. DFT has Tm with its 4f shell in the core, so the edges leave out any 4f levels.", "By our own rule, a cell is partly crystallised if its cations' strongest Bragg peak is over half a perfect crystal's. Glassy ones have 0.15 to 0.4 of it, and some lie between.", "The hybrid's gaps of these glasses can miss those of real films by about 2 eV either way. Silica's is 9.9 eV against a measured 8.9 (Afanas'ev and Stesmans, 2000), and MgO's barriers on GaN are 2.3 eV for holes and 0.1 for electrons, against a measured 1.2 and 2.8 (Supardan and colleagues, 2019)."], "quench_ps": 13.8, "partly_crystallised": false, "density_g_cm3": 7.86, "optical_permittivity_zz": 3.84, "gap_ev": {"r2scan": 3.876, "hse06": 4.849, "dielectric_dependent_pbe0": 5.676, "dielectric_dependent_pbe0_with_vibrations": 5.436}, "cations": {"La": {"anions_around": 6.333, "median_bond_angstrom": 2.442}, "Tm": {"anions_around": 5.857, "median_bond_angstrom": 2.218}}, "largest_force_left_ev_angstrom": 0.015, "structure_from_learned_potential": {"lattice_angstrom": [[11.584, 0.0, 0.0], [0.0, 11.584, 0.0], [0.0, 0.0, 11.584]], "sites_fractional": [["La", 0.6754, 0.8625, 0.8304], ["O", 0.6225, 0.669, 0.742], ["O", 0.6354, 0.2637, 0.053], ["Tm", 0.7061, 0.9422, 0.3749], ["La", 0.7371, 0.6913, 0.5661], ["Tm", 0.0545, 0.9442, 0.1464], ["Tm", 0.2257, 0.4044, 0.0056], ["Tm", 0.5205, 0.6319, 0.3312], ["O", 0.759, 0.2242, 0.5068], ["O", 0.2142, 0.0385, 0.1877], ["O", 0.4492, 0.3043, 0.3885], ["Tm", 0.647, 0.0768, 0.5894], ["O", 0.8059, 0.7775, 0.3746], ["Tm", 0.224, 0.6286, 0.4871], ["O", 0.7375, 0.0827, 0.2606], ["Tm", 0.3012, 0.1406, 0.0658], ["Tm", 0.7506, 0.7371, 0.2051], ["O", 0.1409, 0.7905, 0.5349], ["La", 0.954, 0.4458, 0.7674], ["Tm", 0.9842, 0.7952, 0.4257], ["O", 0.3806, 0.8086, 0.1216], ["O", 0.5028, 0.1705, 0.6399], ["Tm", 0.9398, 0.9938, 0.8304], ["O", 0.1464, 0.2323, 0.0056], ["Tm", 0.787, 0.0023, 0.1057], ["La", 0.7487, 0.4444, 0.1053], ["O", 0.0957, 0.6806, 0.8673], ["O", 0.2819, 0.029, 0.4566], ["Tm", 0.0731, 0.7175, 0.6925], ["La", 0.9478, 0.6989, 0.9906], ["La", 0.4414, 0.7575, 0.6896], ["O", 0.0719, 0.6633, 0.3399], ["Tm", 0.9692, 0.2243, 0.038], ["O", 0.6003, 0.5018, 0.9709], ["La", 0.2317, 0.6773, 0.2132], ["La", 0.2313, 0.8439, 0.9305], ["O", 0.9219, 0.7229, 0.5944], ["Tm", 0.2724, 0.474, 0.7297], ["O", 0.3958, 0.5472, 0.2175], ["O", 0.0083, 0.2807, 0.6556], ["Tm", 0.3624, 0.201, 0.5236], ["O", 0.2544, 0.3221, 0.625], ["O", 0.8729, 0.831, 0.8452], ["O", 0.15, 0.4995, 0.1411], ["O", 0.0434, 0.0271, 0.6779], ["Tm", 0.0066, 0.5013, 0.2655], ["Tm", 0.0981, 0.3435, 0.4957], ["O", 0.8865, 0.8561, 0.1349], ["O", 0.0572, 0.9299, 0.3328], ["O", 0.874, 0.3093, 0.9004], ["O", 0.8749, 0.5982, 0.1694], ["O", 0.004, 0.1784, 0.4314], ["Tm", 0.7219, 0.1976, 0.8766], ["O", 0.4699, 0.7977, 0.8899], ["O", 0.9523, 0.1035, 0.1779], ["Tm", 0.8697, 0.2254, 0.3081], ["La", 0.4786, 0.6384, 0.033], ["O", 0.5554, 0.0411, 0.4187], ["O", 0.783, 0.4892, 0.644], ["O", 0.607, 0.329, 0.814], ["O", 0.8512, 0.0868, 0.9638], ["O", 0.6437, 0.5614, 0.4468], ["O", 0.4591, 0.059, 0.1635], ["O", 0.2894, 0.0868, 0.6915], ["O", 0.805, 0.9855, 0.5146], ["O", 0.1884, 0.4771, 0.389], ["Tm", 0.4929, 0.9365, 0.0304], ["O", 0.1404, 0.4034, 0.8414], ["La", 0.4079, 0.9232, 0.3188], ["La", 0.57, 0.2087, 0.2597], ["O", 0.3605, 0.3128, 0.1189], ["Tm", 0.9058, 0.1319, 0.583], ["O", 0.0806, 0.982, 0.9476], ["Tm", 0.6802, 0.5051, 0.8022], ["O", 0.2476, 0.8272, 0.73], ["O", 0.6253, 0.6086, 0.1775], ["O", 0.3551, 0.2469, 0.887], ["Tm", 0.3184, 0.3855, 0.2898], ["O", 0.3474, 0.0133, 0.9406], ["O", 0.1212, 0.5487, 0.6367], ["Tm", 0.1441, 0.0913, 0.3472], ["O", 0.7881, 0.0876, 0.7342], ["O", 0.3608, 0.4983, 0.913], ["O", 0.6649, 0.8626, 0.0624], ["O", 0.1196, 0.7806, 0.0882], ["Tm", 0.7527, 0.4063, 0.4733], ["O", 0.9293, 0.3442, 0.1696], ["O", 0.3547, 0.7235, 0.3854], ["La", 0.1576, 0.2041, 0.7822], ["O", 0.5897, 0.0453, 0.8936], ["O", 0.9323, 0.4076, 0.412], ["Tm", 0.4371, 0.1117, 0.7999], ["O", 0.5926, 0.8986, 0.6504], ["O", 0.3548, 0.5969, 0.6192], ["O", 0.7196, 0.3444, 0.2918], ["Tm", 0.4957, 0.3496, 0.959], ["O", 0.2224, 0.2523, 0.3856], ["O", 0.8315, 0.5521, 0.899], ["Tm", 0.1971, 0.9548, 0.6062], ["O", 0.5836, 0.8089, 0.3126]]}, "structure_after_r2scan": {"lattice_angstrom": [[11.529, 0.161, -0.283], [0.161, 11.618, 0.273], [-0.283, 0.273, 11.619]], "sites_fractional": [["La", 0.6808, 0.8564, 0.8424], ["O", 0.6314, 0.684, 0.7316], ["O", 0.6561, 0.2468, 0.0439], ["Tm", 0.7227, 0.9483, 0.3574], ["La", 0.7448, 0.6872, 0.5582], ["Tm", 0.986, 0.9531, 0.1431], ["Tm", 0.2222, 0.4201, 0.0047], ["Tm", 0.5112, 0.636, 0.3234], ["O", 0.7544, 0.2246, 0.5124], ["O", 0.2701, 0.0422, 0.2078], ["O", 0.4461, 0.3068, 0.3938], ["Tm", 0.6451, 0.0752, 0.5848], ["O", 0.8062, 0.7677, 0.3802], ["Tm", 0.2232, 0.6233, 0.4841], ["O", 0.7447, 0.1119, 0.2613], ["Tm", 0.3226, 0.1425, 0.0651], ["Tm", 0.7375, 0.7419, 0.2024], ["O", 0.1484, 0.7877, 0.5369], ["La", 0.9595, 0.434, 0.7487], ["Tm", 0.9857, 0.7982, 0.428], ["O", 0.353, 0.7966, 0.1023], ["O", 0.5066, 0.1747, 0.6398], ["Tm", 0.9347, 0.0013, 0.8447], ["O", 0.1664, 0.2479, 0.0243], ["Tm", 0.7021, 0.042, 0.0902], ["La", 0.7442, 0.4502, 0.1082], ["O", 0.1191, 0.6652, 0.8772], ["O", 0.2839, 0.0239, 0.4614], ["Tm", 0.0915, 0.7087, 0.6974], ["La", 0.9629, 0.6639, 0.9853], ["La", 0.4335, 0.7637, 0.6982], ["O", 0.0643, 0.6635, 0.3459], ["Tm", 0.9871, 0.2208, 0.0391], ["O", 0.5999, 0.4995, 0.9623], ["La", 0.2145, 0.6962, 0.2117], ["La", 0.2085, 0.8639, 0.9377], ["O", 0.9305, 0.7235, 0.6047], ["Tm", 0.2805, 0.459, 0.7258], ["O", 0.3759, 0.552, 0.2135], ["O", 0.0138, 0.2737, 0.6491], ["Tm", 0.358, 0.1952, 0.5253], ["O", 0.256, 0.3176, 0.6175], ["O", 0.887, 0.8324, 0.8764], ["O", 0.1269, 0.5247, 0.1224], ["O", 0.0417, 0.0232, 0.6944], ["Tm", 0.0058, 0.5057, 0.2652], ["Tm", 0.1008, 0.3336, 0.492], ["O", 0.8181, 0.9119, 0.1924], ["O", 0.0605, 0.9209, 0.3151], ["O", 0.9063, 0.2711, 0.8706], ["O", 0.8679, 0.6071, 0.1645], ["O", 0.0093, 0.1662, 0.4392], ["Tm", 0.7351, 0.1987, 0.8687], ["O", 0.4695, 0.7839, 0.8915], ["O", 0.9989, 0.1267, 0.2006], ["Tm", 0.8791, 0.2334, 0.3033], ["La", 0.4617, 0.6203, 0.0281], ["O", 0.5631, 0.0413, 0.4137], ["O", 0.7832, 0.4892, 0.638], ["O", 0.6193, 0.3348, 0.8083], ["O", 0.8531, 0.0761, 0.9965], ["O", 0.6385, 0.5619, 0.4418], ["O", 0.5087, 0.0476, 0.1508], ["O", 0.2885, 0.0846, 0.6881], ["O", 0.8052, 0.9798, 0.5148], ["O", 0.1835, 0.4748, 0.3814], ["Tm", 0.482, 0.9072, 0.0346], ["O", 0.1474, 0.3966, 0.8375], ["La", 0.4087, 0.9334, 0.3267], ["La", 0.5694, 0.218, 0.2696], ["O", 0.3841, 0.3127, 0.1209], ["Tm", 0.908, 0.1274, 0.5846], ["O", 0.0822, 0.0333, 0.9567], ["Tm", 0.6812, 0.5089, 0.7964], ["O", 0.2393, 0.8333, 0.7416], ["O", 0.6123, 0.6078, 0.1734], ["O", 0.3716, 0.2297, 0.8793], ["Tm", 0.3136, 0.3828, 0.287], ["O", 0.3481, 0.0074, 0.941], ["O", 0.1251, 0.5411, 0.6327], ["Tm", 0.1434, 0.0881, 0.3289], ["O", 0.786, 0.0776, 0.7379], ["O", 0.3646, 0.4827, 0.9069], ["O", 0.6595, 0.8423, 0.0455], ["O", 0.0796, 0.8031, 0.0836], ["Tm", 0.7496, 0.4054, 0.469], ["O", 0.9289, 0.3515, 0.1586], ["O", 0.3495, 0.7258, 0.3806], ["La", 0.1642, 0.1931, 0.7948], ["O", 0.6044, 0.0426, 0.9125], ["O", 0.9299, 0.4022, 0.4054], ["Tm", 0.4506, 0.0847, 0.7901], ["O", 0.5519, 0.9364, 0.6892], ["O", 0.3522, 0.5998, 0.6291], ["O", 0.7157, 0.3531, 0.2885], ["Tm", 0.5037, 0.3378, 0.948], ["O", 0.2177, 0.2494, 0.378], ["O", 0.84, 0.5267, 0.8926], ["Tm", 0.1888, 0.9584, 0.6072], ["O", 0.5825, 0.8111, 0.3028]]}, "run_times": ["r²SCAN and HSE06 on the channel's crystal in our DFT code (4 atoms): 11 s on 16 vCPUs (Intel Xeon).", "melt, quench and vibrations of the glass with PET-MAD, 6 runs (100 atoms): 1,461 to 2,116 s each on 4 vCPUs (AMD EPYC).", "r²SCAN relaxation of the glass in our DFT code, 6 runs (100 atoms): 151 to 669 s each on 16 vCPUs (AMD EPYC, Intel Xeon).", "levels of the glass in our DFT code, once with HSE06 and twice with dielectric-dependent PBE0, 6 runs (100 atoms): 406 to 1,435 s each on 16 vCPUs (Intel Xeon).", "melt and quench of the insulator on the channel with PET-MAD, 10 runs (277 atoms): 900 to 4,886 s each on 16 vCPUs (AMD EPYC).", "r²SCAN relaxation of the stack in our DFT code, 10 runs (367 atoms): 491 to 1,973 s each on 16 vCPUs (AMD EPYC, Intel Xeon)."]}